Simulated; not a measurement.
{"formula": "LiZr2(PO4)3", "space_group": "R-3c", "property": "band gap", "method": {"name": "HSE06, without phonons or spin–orbit coupling, but for the values that name the coupling", "program": "dft"}, "notes": ["The remaining notes are on the crystal's structure and ground state.", "A real form can lie above another if it is made at high pressure or temperature. DFT can also misrank two forms, as r²SCAN puts rutile above anatase, and hcp Co above bcc."], "values": {"band_gap_eV": 6.15, "gap_type": "direct", "valence_top_at": "Γ", "conduction_bottom_at": "Γ", "least_direct_gap_eV": 6.15, "band_gap_with_spin_orbit_eV": 6.15}, "structure": {"cell": {"a": 8.852, "c": 21.896}, "sites": [["Li", "6b", 0, 0, 0], ["Zr", "12c", 0, 0, 0.1424], ["P", "18e", 0.2941, 0, 0.25], ["O", "36f", 0.0018, 0.1949, 0.307], ["O", "36f", 0.0205, 0.1906, 0.92]], "relaxed_in": "r²SCAN", "starting_structure": "a calculated one from the Materials Project"}, "ground_state": {"method": "r²SCAN", "program": "dft", "energy_above_hull_meV_per_atom": 18, "band_gap_eV": 4.92, "magnetic_order": "none"}, "notes_on_the_results": {"notes": ["Spin–orbit coupling doesn't change the gap in r²SCAN on this structure, and so is taken not to change HSE06's.", "The remaining notes are on the crystal's structure and ground state.", "The crystal lies 18 meV per atom above another structure of this formula, a measured one (COD 1520927) in space group P2_1/c."], "on_the_method": {"known_error": "In our tests on 19 crystals other than halides to which it gave over 6 eV, HSE06 missed the measured gap, mostly an edge of absorption, by 0.65 eV on average, and was usually too narrow."}}, "run_times": {"this_property": ["HSE06 single point with band energies (36 atoms, 16 k-points, bands at 2 k-points): 32 s on 16 vCPUs (AMD EPYC).", "r²SCAN+SOC single point with band energies (36 atoms, 3×3×3 k-mesh, with a search for the band edges over many further k-points): 15 s on 16 vCPUs (AMD EPYC).", "Together these used 13 vCPU-minutes.", "Of these, the runs added for a study of the band edges with spin–orbit coupling (methods run: r²SCAN+SOC) used 4.0 vCPU-minutes.", "A calculation may also rest on runs that weren't added for it."]}}